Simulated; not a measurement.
{"formula": "Mg5MnI12", "space_group": "C2/m", "property": "magnetic ground state among collinear orders", "method": {"name": "r²SCAN+U+rVV10 (U = 1.7 eV on Mn)", "program": "dft", "known_error": "On oxides and halides with a U in our tests, it told rightly whether a magnet has a net moment or is an antiferromagnet in 158 of 184, missed measured ordered moments by 0.3 μB on average, and gave an order to 10 of 11 that really have none. Its competing phases and elements may have used any of our builds. Put on one zero, their energies agreed within 0.13 meV per atom in nine of ten, but about one magnetic run in fifty ended in another state."}, "notes": ["The moments are spins alone, and a site's is that within a sphere whose radius is about 0.4 of its atom's shortest bond.", "The values with spin–orbit coupling rest on a further run, with no atom moved and the spins started along c. All the others leave it out.", "In our tests on five chlorides and bromides, the gap in r²SCAN with a U was up to 1.5 eV too narrow.", "With spin–orbit coupling a gap in r²SCAN+U+rVV10 is usually too narrow, so it needn't be nearer the real one than the gap without.", "The nearest spins form triangles, whose three spins can't all be opposed. So a non-collinear order, which this search leaves out, may be lower."], "caution": "Some of these results are doubtful; see the notes after them.", "values": {"magnetic_order": "antiferromagnetic", "kind_of_order_is_decided_in_this_method": false, "net_moment_μB_per_formula_unit": 0.0, "site_moments_μB": {"Mn": [4.63, -4.63]}, "with_spin_orbit": {"sizes_of_spin_moments_μB": {"Mn": 4.62}}, "without_it_on_the_same_k_points": {"sizes_of_spin_moments_μB": {"Mn": 4.63}}, "list_of_orders": [{"order": "the ground state's order (spins opposed in 2/3 of the Mn–Mn pairs at 7.19 Å and none at 13.97 Å)", "energy_meV_per_magnetic_atom": -0.5}, {"order": "spins opposed in 2/3 of the Mn–Mn pairs at 7.19 Å and all at 13.97 Å", "energy_meV_per_magnetic_atom": -0.5}, {"order": "spins opposed in none of the Mn–Mn pairs at 7.19 Å and all at 13.97 Å", "energy_meV_per_magnetic_atom": 0.0}, {"order": "parallel spins", "energy_meV_per_magnetic_atom": 0}]}, "structure": {"cell": {"a": 7.191, "b": 12.459, "c": 13.974, "beta": 99.87}, "sites": [["Mg", "2a", 0, 0, 0], ["Mg", "4g", 0, 0.3333, 0], ["Mg", "4h", 0, 0.1667, 0.5], ["Mn", "2d", 0, 0.5, 0.5], ["I", "4i", 0.2072, 0, 0.6211], ["I", "4i", 0.3737, 0, 0.1213], ["I", "8j", 0.2069, 0.3334, 0.6211], ["I", "8j", 0.1263, 0.1667, 0.8788]], "relaxed_in": "r²SCAN+U+rVV10 (U = 1.7 eV on Mn)", "starting_structure": "a calculated one from the Alexandria database"}, "ground_state": {"method": "r²SCAN+U+rVV10", "program": "dft", "energy_above_hull_meV_per_atom": 0}, "notes_on_the_results": {"notes": ["By their coarse meshes of k-points, the list's energies can be several meV off.", "The magnetic order is undecided, since the lowest states are too close to rank with confidence. One of them has a net moment of 5.0 μB per formula unit, and the values are for another. Spins are opposed in 2/3 of the Mn–Mn pairs at 7.19 Å. The spins form alternating (010) layers, 6.2 Å apart. With its spins parallel, the net moment is 5.00 μB per formula unit, which counts the spin outside the spheres too. The spins lie 7.2 Å or more apart and hardly couple, so they would be paramagnetic at all but the lowest temperatures.", "This is the lowest state found from ten collinear starts. The list's distances and energies, per Mn, are from rougher runs with fewer k-points, on the structure relaxed from parallel spins. With the full k-points, and relaxed only where that promised a gain, this state lies 0.4 meV per Mn below parallel spins. Relaxing this order promised next to no gain, so its structure is the one to which the parallel start relaxed. In the rougher runs, an opposed order at −0.4 meV per Mn has a gap in r²SCAN+U+rVV10 that is 0.12 eV wider than parallel spins'.", "The ground state's band edges weren't searched for again with spin–orbit coupling, so its gap with that may be too wide."]}}